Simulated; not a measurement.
{"formula": "Tl2MnU2Se6", "space_group": "C2/m", "property": "band gap", "method": {"name": "HSE06, without phonons or spin–orbit coupling", "program": "dft", "known_error": "We have no test on such magnets, and in our tests on four magnetic dioxides of actinides HSE06 missed the measured gap by 0.3 eV on average."}, "notes": ["The least direct gap is taken within one spin.", "Spin–orbit coupling, which is left out, may narrow this gap.", "In our tests on 202 insulators with thallium, it took 0.15 eV off the gap in the median, and up to 1.0.", "HSE06's band edges were sought on its k-mesh, at points where the ground state's bands lie at or near their edges, and where its own levels pointed to a narrower gap. So a place that symmetry doesn't fix is usually taken from those bands, and is only rough.", "HSE06 can hold up moments and open a false gap in a compound that is really a metal, as many with one d electron or a mixed valence are.", "HSE06 with spin–orbit coupling isn't set up here for magnets.", "Coordinates of k are in the reciprocal axes of the conventional cell.", "The remaining notes are on the crystal's structure and ground state.", "A partly filled 5f shell has several states in r²SCAN, and a calculation can end in one that is up to 0.1 eV per atom above the lowest, with another gap and another ranking of the magnetic orders.", "The ground state's moments on uranium are the spins alone, without the orbital moments that spin–orbit coupling brings. The real moments on uranium, and their order, may be quite different, or they may vanish.", "r²SCAN puts the filled 5f levels of uranium too high and the empty ones too low, which can close a gap, and then makes its magnetic order unreliable.", "Without a U, r²SCAN+rVV10 can turn an insulating sulfide or selenide with moments into a metal, as r²SCAN did GaV₄S₈ in our tests, though most such metals had no gap in HSE06 either.", "r²SCAN+rVV10 can give a metal moments that are too large, or that the real one lacks, and can choose the wrong order."], "caution": "The crystal's structure or ground state is in some doubt; see the notes after the results.", "structure": {"cell": {"a": 7.021, "b": 12.134, "c": 8.074, "beta": 106.98}, "sites": [["Tl", "4g", 0, 0.1676, 0], ["Mn", "2c", 0, 0, 0.5], ["U", "4h", 0, 0.3336, 0.5], ["Se", "4i", 0.2556, 0, 0.3023], ["Se", "8j", 0.2326, 0.1643, 0.7035]], "relaxed_in": "r²SCAN+rVV10", "starting_structure": "a calculated one from the Alexandria database"}, "values": {"band_gap_eV": 1.79, "gap_type": "indirect", "valence_top_at": "near k = (0.56, 0, 0.04)", "conduction_bottom_at": "near k = (0.5, 0, −0.5)", "least_direct_gap_eV": 1.85, "least_direct_gap_at": "near k = (0.5, 0, 0.17)", "band_gap_with_spin_orbit_eV": null}, "ground_state": {"method": "r²SCAN+rVV10", "program": "dft", "energy_above_hull_meV_per_atom": 43, "band_gap_eV": 0.0, "band_gap_with_spin_orbit_eV": 0.0, "magnetic_order": "ferromagnetic", "kind_of_order_is_decided_in_this_method": false}, "notes_on_the_results": {"notes": ["Both edges belong to the majority spin.", "The structure was relaxed as a metal's, since r²SCAN+rVV10 leaves it no gap.", "The remaining notes are on the crystal's structure and ground state.", "The magnetic order is undecided, since the lowest states are too close to rank with confidence."]}, "run_times": {"this_property": ["HSE06 single point with band energies, with its SCF unconverged, 2 runs (11 atoms, 48 k-points, bands at 11 k-points, spin-polarised): 3.3 to 4.5 min each on 16 vCPUs (Intel Xeon).", "PBEsol+U single point, 2 runs (11 atoms, 8 k-points, spin-polarised): 18 s to 3.0 min each on 4 vCPUs (Intel Xeon).", "PBEsol+U search for the lowest filling of the orbitals (11 atoms, 8 k-points, spin-polarised, light settings): 3.4 min on 4 vCPUs (Intel Xeon).", "HSE06 single point with band energies (11 atoms, 48 k-points, bands at 11 k-points, spin-polarised): 22 min on 32 vCPUs (Intel Xeon).", "Together these used 14 vCPU-hours."]}}